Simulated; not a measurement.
{"material": "MgCu₂ on Ge(001)", "family": "metallic compounds on silicon and germanium", "design": {"semiconductor": "Ge", "face": "(001)", "contact": "MgCu2"}, "name": "MgCu₂ on Ge(001)", "semiconductor": "Ge", "semiconductor_face": "(001)", "contact": "MgCu2", "contact_structure": "relaxed from COD 1524810", "contact_space_group": "Fd-3m", "spin": "none, so any magnetic order is left out", "terminating_element": null, "segregated_element": null, "method": "Periodic cells of alternating semiconductor and contact, each with two interfaces and its own orientation of the contact, which takes the strain. The learned potential PET-MAD chose each cell's endings and arrangement. Our DFT code then relaxed all but the semiconductor's middle in r²SCAN (PAW, 480 eV). A barrier joins r²SCAN's Fermi level to the bulk's HSE06 band edges through the electrostatic potential in that middle, with spin–orbit coupling in the valence edge. It and the interface energy are means of the cell's two interfaces. The interface energy is against the bulk semiconductor and the strained contact, whose strain energy is the learned potential's, at the chemical potentials given, which are in the middle of any range that is left free, and against the pure element for any added atoms. That with no reservoir has each cell at the potentials that favour it least, of those that the two crystals allow. A relaxation has settled once its forces are under 0.12 eV/Å and the next step promises under 0.03 eV, or once they are under 0.35 eV/Å and two steps have gained under 0.03 eV.", "check_against_measurements": {"summary": "This method failed its comparison with measurements on such contacts. Against published barriers of 12 compound contacts on Si and Ge, half of them sputtered nitrides and most with one reading, it was 0.30 eV off (root mean square). The difference between two contacts was 0.36 eV off, which is worse than the 0.26 eV of predicting none, and had the right sign in only 7 of 18 pairs that differ by 0.2 eV or more. Three of the nitrides, including the worst miss, had an amorphous layer at the interface, which the calculation lacks, but it fails without them too. SiGe and interface energies are unchecked. So these values are this method's, and aren't known to be a real contact's.", "properties": {}}, "known_limit": "In the comparison with measurements, six of the seven contacts on Ge whose electron barriers were calculated under 0.35 eV measure 0.49 to 0.60 eV. So a low calculated electron barrier on Ge, or a high one for holes, is probably not a real contact's.", "notes": ["every interface is clean and at 0 K; the search lets the outer 3 to 4 Å of each crystal mix, which for a reactive metal can take up most or all of the contact, as that may be only 11 Å thick", "the search is short and can miss the lowest arrangement, and the barriers have no image lowering or band bending", "the k-mesh is shifted to leave out the zone's centre, so states at a band's very edge aren't sampled; a negative barrier means that the Fermi level lies in the band, and its size is rough", "VASP supplied the band edges' small steps from the k-mesh to the true extrema, and the spin–orbit shift"], "caution": "Some of these results are doubtful; see the notes after them.", "electron_barrier_eV": 0.36, "hole_barrier_eV": 0.29, "hse06_band_gap_eV": 0.65, "interface_energy_J_per_m2": 0.56, "interface_energy_with_no_reservoir_J_per_m2": 0.69, "values_are": "means over the cells", "cells_without_a_result": 0, "barrier_standard_error_eV": 0.1, "barrier_standard_error_is": "from the 0.14 eV by which such a contact's cells usually scatter", "chemical_potentials_against_the_elements_eV": {"Ge": 0.0, "Mg": -0.19, "Cu": -0.1}, "cells": [{"contact_face": "(110)", "contact_strains_percent": [-0.1, -5.8], "area_angstrom2": 96.6, "formula": "Cu66Ge105Mg38", "electron_barrier_eV": 0.39, "hole_barrier_eV": 0.26, "interface_energy_J_per_m2": 0.54, "k_mesh": [4, 2, 1], "largest_force_eV_per_angstrom": 0.079, "relaxation_settled": true, "thickest_mixed_layer_angstrom": 1.9, "contact_atoms": 104, "contact_atoms_over_3.6_angstrom_from_the_semiconductors": 64, "structure_from_the_learned_potential": {"lattice_angstrom": [[8.027, 0.0, 0.0], [0.0, 12.04, 0.0], [3.537, 2.046, 39.224]], "species": ["Mg", "Mg", "Mg", "Cu", "Cu", "Mg", "Mg", "Cu", "Cu", "Mg", "Cu", "Cu", "Cu", "Cu", "Cu", "Cu", "Cu", "Cu", "Ge", "Mg", "Mg", "Mg", "Cu", "Cu", "Mg", "Mg", "Cu", "Cu", "Cu", "Cu", "Ge", "Ge", "Ge", "Mg", "Mg", "Ge", "Ge", "Ge", "Ge", "Ge", "Ge", "Ge", "Ge", "Ge", "Ge", "Ge", "Ge", "Ge", "Ge", "Ge", "Ge", "Ge", "Ge", "Ge", "Ge", "Ge", "Ge", "Ge", "Ge", "Ge", "Ge", "Ge", "Ge", "Ge", "Ge", "Ge", "Ge", "Ge", "Ge", "Ge", "Ge", "Ge", "Ge", "Ge", "Ge", "Ge", "Ge", "Ge", "Ge", "Ge", "Ge", "Ge", "Ge", "Ge", "Ge", "Ge", "Ge", "Ge", "Ge", "Ge", "Ge", "Ge", "Ge", "Ge", "Ge", "Ge", "Ge", "Ge", "Ge", "Ge", "Ge", "Ge", "Ge", "Ge", "Ge", "Ge", "Ge", "Ge", "Ge", "Ge", "Ge", "Ge", "Ge", "Ge", "Ge", "Ge", "Ge", "Ge", "Ge", "Ge", "Ge", "Ge", "Ge", "Ge", "Ge", "Ge", "Ge", "Ge", "Ge", "Ge", "Ge", "Mg", "Ge", "Ge", "Ge", "Ge", "Ge", "Cu", "Cu", "Cu", "Cu", "Cu", "Mg", "Mg", "Cu", "Mg", "Mg", "Mg", "Mg", "Cu", "Cu", "Cu", "Cu", "Cu", "Cu", "Cu", "Cu", "Cu", "Mg", "Cu", "Cu", "Cu", "Mg", "Mg", "Mg", "Mg", "Mg", "Cu", "Cu", "Cu", "Cu", "Cu", "Cu", "Cu", "Cu", "Cu", "Cu", "Cu", "Cu", "Mg", "Mg", "Mg", "Mg", "Mg", "Mg", "Cu", "Cu", "Cu", "Cu", "Cu", "Cu", "Cu", "Cu", "Cu", "Cu", "Cu", "Cu", "Mg", "Mg", "Mg", "Mg", "Mg", "Mg", "Cu", "Cu", "Cu", "Cu", "Cu", "Cu"], "cartesian_positions_angstrom": [[1.652, 10.521, -16.531], [6.959, 5.486, -16.516], [6.976, 2.474, -16.51], [5.665, 12.013, -16.502], [1.626, 5.987, -16.482], [1.629, 1.458, -16.501], [4.291, 6.494, -16.479], [4.31, 1.975, -16.461], [6.965, 9.986, -16.468], [4.311, 9.473, -16.474], [0.269, 7.987, -16.41], [2.939, 3.968, -16.399], [7.689, 11.984, -15.228], [3.674, 12.007, -15.206], [5.056, 3.918, -15.125], [0.802, 4.069, -15.132], [2.347, 7.938, -15.086], [6.22, 8.064, -15.042], [0.23, 6.415, -14.21], [0.34, 9.541, -14.177], [2.92, 5.517, -14.102], [2.842, 2.483, -14.077], [5.712, 5.973, -14.032], [0.282, 2.006, -14.022], [5.701, 1.491, -14.038], [5.626, 10.488, -14.036], [2.982, 9.935, -13.971], [1.679, 12.019, -13.938], [4.241, 7.93, -13.324], [7.091, 3.994, -13.269], [3.75, 12.043, -12.718], [7.637, 12.007, -12.705], [4.665, 3.979, -12.689], [6.596, 7.817, -12.276], [1.83, 7.867, -12.261], [7.938, 2.314, -11.58], [4.156, 6.157, -11.523], [4.026, 9.817, -11.528], [8.053, 5.547, -11.506], [8.049, 9.941, -11.394], [4.035, 2.014, -11.274], [2.06, 5.983, -10.045], [1.91, 2.086, -10.036], [2.05, 10.024, -9.965], [6.01, 9.99, -9.963], [6.111, 6.05, -9.952], [6.085, 2.007, -9.932], [2.01, 0.052, -8.594], [2.001, 7.994, -8.554], [6.045, 12.025, -8.542], [2.027, 4.027, -8.532], [6.004, 4.026, -8.525], [6.034, 8.024, -8.489], [4.015, 0.013, -7.14], [0.024, 12.031, -7.121], [8.026, 4.035, -7.119], [4.002, 8.018, -7.102], [8.043, 8.029, -7.086], [4.016, 4.019, -7.088], [4.014, 2.002, -5.682], [4.012, 6.023, -5.67], [4.007, 10.044, -5.695], [0.003, 2.013, -5.697], [0.002, 6.021, -5.673], [0.01, 10.04, -5.674], [6.02, 10.033, -4.257], [6.02, 2.007, -4.257], [6.02, 6.02, -4.257], [2.007, 10.033, -4.257], [2.007, 2.007, -4.257], [2.007, 6.02, -4.257], [6.02, 12.04, -2.838], [6.02, 4.013, -2.838], [6.02, 8.027, -2.838], [2.007, 12.04, -2.838], [2.007, 4.013, -2.838], [2.007, 8.027, -2.838], [0.0, 8.027, -1.419], [0.0, 0.0, -1.419], [0.0, 4.013, -1.419], [4.013, 8.027, -1.419], [4.013, 0.0, -1.419], [4.013, 4.013, -1.419], [0.0, 10.033, 0.0], [0.0, 2.007, 0.0], [0.0, 6.02, 0.0], [4.013, 10.033, 0.0], [4.013, 2.007, 0.0], [4.013, 6.02, 0.0], [2.007, 6.02, 1.419], [2.007, 10.033, 1.419], [2.007, 2.007, 1.419], [6.02, 6.02, 1.419], [6.02, 10.033, 1.419], [6.02, 2.007, 1.419], [2.007, 8.027, 2.838], [2.007, 12.04, 2.838], [2.007, 4.013, 2.838], [6.02, 8.027, 2.838], [6.02, 12.04, 2.838], [6.02, 4.013, 2.838], [4.013, 4.013, 4.257], [4.013, 8.027, 4.257], [4.013, 0.0, 4.257], [8.027, 4.013, 4.257], [8.027, 8.027, 4.257], [8.027, 0.0, 4.257], [3.997, 6.02, 5.678], [3.996, 10.033, 5.677], [4.031, 2.005, 5.685], [8.014, 6.026, 5.688], [8.017, 10.033, 5.685], [8.038, 2.0, 5.691], [2.026, 1.994, 7.108], [1.998, 10.034, 7.116], [1.997, 6.013, 7.111], [5.997, 10.032, 7.105], [5.997, 6.029, 7.113], [6.031, 1.994, 7.133], [2.111, 8.022, 8.528], [1.948, 3.996, 8.525], [5.992, 4.025, 8.533], [1.99, 0.001, 8.55], [6.051, 8.04, 8.565], [5.93, 12.009, 8.582], [3.956, 3.998, 9.94], [0.132, 8.064, 9.992], [7.975, 3.993, 10.004], [8.011, 12.012, 10.02], [4.07, 8.145, 10.111], [3.898, 11.907, 10.138], [6.162, 10.026, 10.886], [1.328, 10.037, 11.318], [7.226, 1.954, 11.363], [3.368, 2.035, 11.39], [4.35, 5.982, 11.391], [0.458, 6.039, 11.397], [3.748, 10.016, 11.791], [1.271, 2.017, 12.607], [6.415, 6.021, 12.624], [5.064, 8.101, 12.668], [7.854, 4.006, 12.692], [2.461, 7.523, 12.738], [5.183, 0.504, 12.759], [2.572, 11.982, 12.754], [2.43, 4.514, 12.783], [5.257, 3.524, 12.783], [7.7, 8.467, 12.902], [7.9, 11.612, 12.923], [5.702, 10.125, 13.739], [1.89, 9.946, 13.8], [3.242, 2.028, 13.904], [4.432, 6.023, 13.907], [0.403, 6.034, 13.935], [7.276, 1.997, 13.931], [7.81, 10.024, 15.126], [6.497, 12.04, 15.176], [1.126, 8.025, 15.187], [3.785, 8.532, 15.21], [5.223, 2.039, 15.204], [3.832, 4.024, 15.21], [2.444, 6.008, 15.211], [1.173, 3.505, 15.234], [6.496, 4.533, 15.237], [3.845, 11.534, 15.224], [6.443, 7.496, 15.26], [1.194, 0.534, 15.263], [5.811, 10.024, 16.391], [0.455, 6.03, 16.473], [3.193, 2.009, 16.441], [1.8, 10.045, 16.398], [4.468, 6.028, 16.45], [7.202, 2.0, 16.462], [3.812, 10.033, 17.694], [6.478, 6.016, 17.737], [1.178, 2.02, 17.717], [2.488, 12.04, 17.71], [5.151, 8.034, 17.715], [7.841, 4.017, 17.731], [5.16, 0.506, 17.717], [7.81, 8.54, 17.711], [2.474, 4.528, 17.732], [7.849, 11.524, 17.706], [2.481, 7.523, 17.728], [5.185, 3.508, 17.729], [1.806, 10.034, 18.967], [4.474, 6.032, 18.985], [7.192, 2.001, 18.975], [5.822, 10.04, 18.966], [0.461, 6.024, 19.003], [3.175, 2.008, 18.969], [7.826, 10.033, 20.249], [2.473, 6.019, 20.257], [5.182, 2.016, 20.218], [6.498, 12.038, 20.236], [1.139, 8.032, 20.24], [3.831, 4.019, 20.238], [1.137, 0.5, 20.231], [3.804, 8.545, 20.236], [6.491, 4.53, 20.249], [3.833, 11.525, 20.238], [6.503, 7.526, 20.248], [1.167, 3.504, 20.228], [5.815, 10.046, 21.534], [0.468, 6.038, 21.554], [3.176, 1.991, 21.479], [1.805, 10.027, 21.533], [4.492, 6.026, 21.515], [7.18, 2.015, 21.5]]}, "structure_relaxed_in_r2scan": {"lattice_angstrom": [[8.027, 0.0, 0.0], [0.0, 12.04, 0.0], [3.532, 2.05, 39.23]], "species": ["Mg", "Mg", "Mg", "Cu", "Cu", "Mg", "Mg", "Cu", "Cu", "Mg", "Cu", "Cu", "Cu", "Cu", "Cu", "Cu", "Cu", "Cu", "Ge", "Mg", "Mg", "Mg", "Cu", "Cu", "Mg", "Mg", "Cu", "Cu", "Cu", "Cu", "Ge", "Ge", "Ge", "Mg", "Mg", "Ge", "Ge", "Ge", "Ge", "Ge", "Ge", "Ge", "Ge", "Ge", "Ge", "Ge", "Ge", "Ge", "Ge", "Ge", "Ge", "Ge", "Ge", "Ge", "Ge", "Ge", "Ge", "Ge", "Ge", "Ge", "Ge", "Ge", "Ge", "Ge", "Ge", "Ge", "Ge", "Ge", "Ge", "Ge", "Ge", "Ge", "Ge", "Ge", "Ge", "Ge", "Ge", "Ge", "Ge", "Ge", "Ge", "Ge", "Ge", "Ge", "Ge", "Ge", "Ge", "Ge", "Ge", "Ge", "Ge", "Ge", "Ge", "Ge", "Ge", "Ge", "Ge", "Ge", "Ge", "Ge", "Ge", "Ge", "Ge", "Ge", "Ge", "Ge", "Ge", "Ge", "Ge", "Ge", "Ge", "Ge", "Ge", "Ge", "Ge", "Ge", "Ge", "Ge", "Ge", "Ge", "Ge", "Ge", "Ge", "Ge", "Ge", "Ge", "Ge", "Ge", "Ge", "Ge", "Ge", "Mg", "Ge", "Ge", "Ge", "Ge", "Ge", "Cu", "Cu", "Cu", "Cu", "Cu", "Mg", "Mg", "Cu", "Mg", "Mg", "Mg", "Mg", "Cu", "Cu", "Cu", "Cu", "Cu", "Cu", "Cu", "Cu", "Cu", "Mg", "Cu", "Cu", "Cu", "Mg", "Mg", "Mg", "Mg", "Mg", "Cu", "Cu", "Cu", "Cu", "Cu", "Cu", "Cu", "Cu", "Cu", "Cu", "Cu", "Cu", "Mg", "Mg", "Mg", "Mg", "Mg", "Mg", "Cu", "Cu", "Cu", "Cu", "Cu", "Cu", "Cu", "Cu", "Cu", "Cu", "Cu", "Cu", "Mg", "Mg", "Mg", "Mg", "Mg", "Mg", "Cu", "Cu", "Cu", "Cu", "Cu", "Cu"], "cartesian_positions_angstrom": [[1.65, 10.509, -16.514], [6.95, 5.503, -16.51], [6.97, 2.462, -16.508], [5.664, 12.009, -16.508], [1.631, 5.978, -16.491], [1.626, 1.45, -16.489], [4.291, 6.496, -16.47], [4.31, 1.966, -16.477], [6.96, 9.985, -16.467], [4.309, 9.478, -16.477], [0.258, 7.982, -16.4], [2.94, 3.96, -16.382], [7.701, 11.996, -15.259], [3.672, 11.996, -15.222], [5.046, 3.916, -15.11], [0.792, 4.062, -15.134], [2.343, 7.941, -15.104], [6.224, 8.065, -15.044], [0.225, 6.353, -14.15], [0.332, 9.562, -14.169], [2.914, 5.531, -14.101], [2.84, 2.46, -14.075], [5.727, 5.972, -14.058], [0.273, 1.997, -14.038], [5.69, 1.466, -14.06], [5.623, 10.5, -14.05], [2.973, 9.928, -13.977], [1.673, 12.011, -13.936], [4.241, 7.935, -13.34], [7.082, 3.971, -13.247], [3.74, 12.039, -12.733], [7.595, 11.988, -12.744], [4.664, 3.988, -12.688], [6.589, 7.849, -12.275], [1.827, 7.868, -12.278], [7.943, 2.266, -11.593], [4.119, 6.154, -11.518], [4.043, 9.829, -11.533], [8.03, 5.514, -11.518], [8.087, 9.958, -11.388], [4.03, 2.008, -11.274], [2.042, 5.968, -10.024], [1.901, 2.08, -10.038], [2.081, 10.026, -9.952], [6.026, 10.011, -9.964], [6.075, 6.054, -9.952], [6.089, 2.0, -9.947], [2.011, 0.049, -8.589], [1.992, 7.994, -8.556], [6.051, 12.032, -8.539], [2.016, 4.01, -8.524], [6.008, 4.018, -8.539], [6.027, 8.034, -8.5], [4.016, 0.017, -7.142], [0.026, 12.024, -7.117], [8.02, 4.036, -7.116], [3.998, 8.011, -7.111], [8.036, 8.022, -7.093], [4.017, 4.019, -7.093], [4.016, 2.003, -5.685], [4.012, 6.022, -5.674], [4.005, 10.039, -5.702], [0.003, 2.008, -5.698], [-0.0, 6.021, -5.673], [0.01, 10.031, -5.679], [6.02, 10.033, -4.257], [6.02, 2.007, -4.257], [6.02, 6.02, -4.257], [2.007, 10.033, -4.257], [2.007, 2.007, -4.257], [2.007, 6.02, -4.257], [6.02, 12.04, -2.838], [6.02, 4.013, -2.838], [6.02, 8.027, -2.838], [2.007, 12.04, -2.838], [2.007, 4.013, -2.838], [2.007, 8.027, -2.838], [0.0, 8.027, -1.419], [0.0, 0.0, -1.419], [0.0, 4.013, -1.419], [4.013, 8.027, -1.419], [4.013, 0.0, -1.419], [4.013, 4.013, -1.419], [0.0, 10.033, 0.0], [0.0, 2.007, 0.0], [0.0, 6.02, 0.0], [4.013, 10.033, 0.0], [4.013, 2.007, 0.0], [4.013, 6.02, 0.0], [2.007, 6.02, 1.419], [2.007, 10.033, 1.419], [2.007, 2.007, 1.419], [6.02, 6.02, 1.419], [6.02, 10.033, 1.419], [6.02, 2.007, 1.419], [2.007, 8.027, 2.838], [2.007, 12.04, 2.838], [2.007, 4.013, 2.838], [6.02, 8.027, 2.838], [6.02, 12.04, 2.838], [6.02, 4.013, 2.838], [4.013, 4.013, 4.257], [4.013, 8.027, 4.257], [4.013, 0.0, 4.257], [8.027, 4.013, 4.257], [8.027, 8.027, 4.257], [8.027, 0.0, 4.257], [4.004, 6.02, 5.682], [4.005, 10.034, 5.676], [4.046, 2.005, 5.687], [8.024, 6.028, 5.688], [8.032, 10.033, 5.683], [8.049, 1.998, 5.692], [2.046, 2.006, 7.104], [2.01, 10.033, 7.118], [2.004, 6.016, 7.116], [6.015, 10.044, 7.096], [6.009, 6.022, 7.112], [6.052, 2.007, 7.14], [2.098, 8.022, 8.538], [1.978, 4.002, 8.537], [6.023, 4.028, 8.556], [2.052, 0.007, 8.531], [6.025, 8.047, 8.542], [5.977, 12.021, 8.581], [3.987, 3.997, 9.956], [0.096, 8.047, 9.982], [8.012, 3.995, 10.018], [8.092, 12.056, 10.018], [4.06, 8.13, 10.11], [3.944, 11.927, 10.133], [6.14, 10.047, 10.909], [1.294, 10.042, 11.305], [7.16, 1.961, 11.364], [3.332, 2.03, 11.383], [4.364, 5.99, 11.415], [0.512, 6.045, 11.416], [3.704, 10.001, 11.749], [1.26, 2.007, 12.584], [6.429, 6.028, 12.621], [5.064, 8.115, 12.671], [7.852, 4.003, 12.69], [2.46, 7.495, 12.754], [5.179, 0.528, 12.752], [2.567, 11.971, 12.76], [2.434, 4.518, 12.78], [5.249, 3.53, 12.774], [7.688, 8.444, 12.89], [7.889, 11.639, 12.917], [5.697, 10.137, 13.742], [1.863, 9.929, 13.77], [3.242, 2.026, 13.898], [4.435, 6.026, 13.916], [0.392, 6.019, 13.958], [7.288, 2.006, 13.938], [7.807, 10.025, 15.123], [6.495, 12.044, 15.178], [1.117, 8.016, 15.188], [3.775, 8.53, 15.199], [5.222, 2.04, 15.186], [3.832, 4.024, 15.211], [2.449, 6.009, 15.21], [1.175, 3.512, 15.214], [6.494, 4.53, 15.213], [3.833, 11.541, 15.214], [6.435, 7.494, 15.243], [1.192, 0.539, 15.25], [5.805, 10.025, 16.39], [0.456, 6.023, 16.475], [3.184, 2.008, 16.429], [1.799, 10.042, 16.386], [4.483, 6.022, 16.446], [7.197, 2.001, 16.458], [3.805, 10.027, 17.687], [6.481, 6.014, 17.746], [1.175, 2.028, 17.712], [2.475, 12.036, 17.708], [5.152, 8.032, 17.714], [7.835, 4.016, 17.731], [5.153, 0.492, 17.718], [7.809, 8.54, 17.707], [2.474, 4.522, 17.733], [7.838, 11.529, 17.705], [2.481, 7.535, 17.73], [5.178, 3.513, 17.723], [1.799, 10.038, 18.968], [4.467, 6.043, 18.989], [7.19, 1.991, 18.979], [5.813, 10.037, 18.967], [0.469, 6.032, 19.008], [3.17, 1.996, 18.972], [7.815, 10.033, 20.256], [2.471, 6.01, 20.278], [5.178, 2.012, 20.216], [6.485, 12.031, 20.241], [1.134, 8.033, 20.246], [3.833, 4.016, 20.232], [1.134, 0.492, 20.23], [3.803, 8.545, 20.243], [6.493, 4.53, 20.254], [3.824, 11.525, 20.237], [6.501, 7.54, 20.25], [1.161, 3.506, 20.226], [5.806, 10.039, 21.549], [0.465, 6.038, 21.574], [3.178, 1.99, 21.486], [1.792, 10.026, 21.538], [4.486, 6.02, 21.53], [7.166, 2.008, 21.511]]}}, {"contact_face": "(111)", "contact_strains_percent": [-2.1, -5.8], "area_angstrom2": 96.6, "formula": "Cu65Ge96Mg44", "electron_barrier_eV": 0.32, "hole_barrier_eV": 0.33, "interface_energy_J_per_m2": 0.59, "k_mesh": [4, 2, 1], "largest_force_eV_per_angstrom": 0.027, "relaxation_settled": true, "thickest_mixed_layer_angstrom": 0.5, "contact_atoms": 109, "contact_atoms_over_3.6_angstrom_from_the_semiconductors": 75, "structure_from_the_learned_potential": {"lattice_angstrom": [[-8.027, 0.0, 0.0], [-4.013, -12.04, 0.0], [0.801, -3.92, 38.19]], "species": ["Cu", "Cu", "Cu", "Cu", "Cu", "Cu", "Cu", "Cu", "Cu", "Cu", "Cu", "Cu", "Cu", "Cu", "Cu", "Mg", "Mg", "Mg", "Mg", "Mg", "Cu", "Cu", "Cu", "Cu", "Cu", "Mg", "Mg", "Mg", "Mg", "Mg", "Ge", "Ge", "Ge", "Ge", "Ge", "Ge", "Mg", "Mg", "Ge", "Ge", "Ge", "Ge", "Ge", "Ge", "Ge", "Ge", "Ge", "Ge", "Ge", "Ge", "Ge", "Ge", "Ge", "Ge", "Ge", "Ge", "Ge", "Ge", "Ge", "Ge", "Ge", "Ge", "Ge", "Ge", "Ge", "Ge", "Ge", "Ge", "Ge", "Ge", "Ge", "Ge", "Ge", "Ge", "Ge", "Ge", "Ge", "Ge", "Ge", "Ge", "Ge", "Ge", "Ge", "Ge", "Ge", "Ge", "Ge", "Ge", "Ge", "Ge", "Ge", "Ge", "Ge", "Ge", "Ge", "Ge", "Ge", "Ge", "Ge", "Ge", "Ge", "Ge", "Ge", "Ge", "Ge", "Ge", "Ge", "Ge", "Ge", "Ge", "Ge", "Ge", "Ge", "Ge", "Ge", "Ge", "Ge", "Ge", "Ge", "Ge", "Ge", "Ge", "Mg", "Mg", "Ge", "Ge", "Ge", "Ge", "Ge", "Ge", "Mg", "Mg", "Mg", "Mg", "Mg", "Cu", "Cu", "Cu", "Cu", "Cu", "Mg", "Mg", "Mg", "Mg", "Mg", "Cu", "Cu", "Cu", "Cu", "Cu", "Cu", "Cu", "Cu", "Cu", "Cu", "Cu", "Cu", "Cu", "Cu", "Cu", "Mg", "Mg", "Mg", "Mg", "Mg", "Cu", "Cu", "Cu", "Cu", "Cu", "Mg", "Mg", "Mg", "Mg", "Mg", "Cu", "Cu", "Cu", "Cu", "Cu", "Cu", "Cu", "Cu", "Cu", "Cu", "Cu", "Cu", "Cu", "Cu", "Cu", "Mg", "Mg", "Mg", "Mg", "Mg", "Cu", "Cu", "Cu", "Cu", "Cu", "Mg", "Mg", "Mg", "Mg", "Mg"], "cartesian_positions_angstrom": [[-1.087, -2.651, -15.737], [-7.116, -11.08, -15.713], [-7.116, -1.442, -15.727], [-9.12, -9.876, -15.698], [-7.111, -6.264, -15.702], [-3.102, -3.852, -15.705], [-5.108, -2.655, -15.713], [-9.116, -5.066, -15.694], [-5.112, -0.24, -15.685], [-3.106, -8.678, -15.663], [-5.099, -5.053, -15.669], [-5.116, -9.868, -15.644], [-1.1, -0.25, -15.646], [-9.112, -7.466, -15.612], [-5.098, -7.47, -15.604], [-7.086, -3.835, -14.323], [-11.149, -11.082, -14.288], [-3.139, -1.462, -14.297], [-3.097, -6.27, -14.199], [-7.093, -8.677, -14.197], [-8.453, -11.11, -13.646], [-8.442, -1.507, -13.634], [-4.438, -3.786, -13.581], [-8.418, -6.233, -13.557], [-4.422, -8.669, -13.481], [-1.777, -3.82, -13.311], [-9.802, -8.691, -13.221], [-5.797, -6.239, -13.209], [-5.829, -11.208, -13.176], [-5.826, -1.374, -13.153], [-3.887, -10.229, -11.607], [-8.02, -10.202, -11.54], [-7.927, -4.935, -11.573], [-3.9, -4.986, -11.54], [-3.951, -2.419, -11.438], [-8.028, -2.333, -11.446], [-7.847, -7.574, -11.18], [-3.971, -7.615, -11.061], [-5.945, -10.07, -10.098], [-1.897, -5.806, -10.104], [-5.948, -5.8, -10.08], [-9.988, -10.133, -10.018], [-5.991, -2.057, -9.982], [-1.977, -2.028, -9.96], [-10.03, -7.989, -8.669], [-6.008, -7.973, -8.659], [-2.002, 0.012, -8.57], [-6.021, -0.054, -8.54], [-1.991, -3.979, -8.448], [-6.012, -3.973, -8.441], [-4.002, -8.007, -7.167], [-8.026, -8.01, -7.174], [-4.006, -0.006, -7.126], [-0.008, -0.015, -7.121], [-3.999, -4.013, -7.058], [-8.022, -4.015, -7.049], [-8.025, -6.038, -5.676], [-8.027, -1.998, -5.666], [-4.012, -6.032, -5.676], [-4.009, -1.994, -5.672], [-8.027, -10.025, -5.708], [-4.012, -10.028, -5.708], [-6.02, -10.033, -4.257], [-6.02, -6.02, -4.257], [-10.033, -10.033, -4.257], [-2.007, -6.02, -4.257], [-2.007, -2.007, -4.257], [-6.02, -2.007, -4.257], [-6.02, -8.027, -2.838], [-6.02, -4.013, -2.838], [-10.033, -8.027, -2.838], [-2.007, -4.013, -2.838], [-2.007, 0.0, -2.838], [-6.02, 0.0, -2.838], [-4.013, -12.04, -1.419], [-4.013, -8.027, -1.419], [-8.027, -12.04, -1.419], [-8.027, -8.027, -1.419], [-8.027, -4.013, -1.419], [-4.013, -4.013, -1.419], [-4.013, -10.033, 0.0], [-4.013, -6.02, 0.0], [-8.027, -10.033, 0.0], [-8.027, -6.02, 0.0], [-8.027, -2.007, 0.0], [-4.013, -2.007, 0.0], [-6.02, -2.007, 1.419], [-10.033, -10.033, 1.419], [-2.007, -2.007, 1.419], [-6.02, -10.033, 1.419], [-6.02, -6.02, 1.419], [-2.007, -6.02, 1.419], [-6.02, 0.0, 2.838], [-10.033, -8.027, 2.838], [-2.007, 0.0, 2.838], [-6.02, -8.027, 2.838], [-6.02, -4.013, 2.838], [-2.007, -4.013, 2.838], [-4.013, -4.013, 4.257], [-8.027, -12.04, 4.257], [-8.027, -4.013, 4.257], [-4.013, -12.04, 4.257], [-4.013, -8.027, 4.257], [-8.027, -8.027, 4.257], [-4.018, -2.001, 5.696], [-8.037, -10.034, 5.65], [-8.014, -1.996, 5.693], [-4.013, -10.034, 5.645], [-4.003, -6.032, 5.734], [-8.031, -6.034, 5.73], [-10.044, -10.064, 7.038], [-6.025, -10.072, 7.03], [-2.001, -1.957, 7.107], [-6.02, -2.024, 7.142], [-6.021, -6.07, 7.22], [-2.001, -6.053, 7.236], [-10.058, -12.024, 8.538], [-6.043, -11.999, 8.558], [-2.047, -3.912, 8.589], [-6.087, -8.242, 8.657], [-10.137, -8.232, 8.682], [-6.091, -3.982, 8.665], [-8.055, -6.427, 9.631], [-4.184, -6.474, 9.759], [-4.008, -11.716, 10.023], [-8.082, -11.633, 10.016], [-8.139, -9.061, 10.117], [-4.107, -9.113, 10.151], [-4.017, -3.848, 10.11], [-8.15, -3.817, 10.18], [-2.191, -0.636, 11.728], [-6.207, -2.841, 11.755], [-6.237, -7.808, 11.783], [-2.228, -5.358, 11.795], [-10.252, -10.226, 11.889], [-7.609, -5.376, 12.055], [-3.615, -7.817, 12.131], [-7.591, -10.262, 12.152], [-7.603, -0.5, 12.21], [-3.58, -2.94, 12.214], [-4.935, -5.371, 12.767], [-8.932, -7.778, 12.772], [-4.876, -0.547, 12.87], [-4.943, -10.212, 12.894], [-8.909, -2.966, 12.866], [-6.928, -6.577, 14.17], [-2.913, -6.578, 14.181], [-6.914, -1.757, 14.219], [-6.91, -4.177, 14.217], [-6.926, -8.992, 14.237], [-10.937, -8.98, 14.263], [-8.919, -5.368, 14.236], [-2.902, -1.765, 14.255], [-6.918, -11.392, 14.284], [-8.923, -10.193, 14.277], [-4.913, -7.781, 14.276], [-2.907, -4.169, 14.267], [-10.938, -11.394, 14.308], [-0.896, -0.565, 14.303], [-4.909, -2.966, 14.285], [-8.933, -7.778, 15.774], [-4.919, -5.372, 15.775], [-8.927, -2.968, 15.823], [-4.92, -0.558, 15.839], [-4.92, -10.187, 15.844], [-2.264, -0.562, 16.338], [-10.279, -10.178, 16.335], [-6.282, -7.766, 16.295], [-2.252, -5.394, 16.293], [-6.28, -2.957, 16.31], [-7.616, -10.183, 16.868], [-3.598, -7.775, 16.852], [-7.61, -5.377, 16.841], [-3.601, -2.97, 16.862], [-7.614, -0.557, 16.877], [-3.608, -0.553, 18.403], [-3.606, -10.185, 18.395], [-7.62, -7.778, 18.364], [-3.604, -5.37, 18.358], [-7.619, -2.962, 18.381], [-1.6, -1.759, 18.398], [-9.628, -11.388, 18.396], [-5.613, -8.981, 18.379], [-9.625, -6.575, 18.365], [-5.612, -4.164, 18.364], [-5.614, -11.39, 18.399], [-9.626, -8.981, 18.381], [-5.612, -6.572, 18.362], [-1.597, -4.168, 18.367], [-5.615, -1.754, 18.395], [-7.627, -10.19, 19.908], [-3.609, -7.782, 19.892], [-7.625, -5.368, 19.885], [-3.612, -2.956, 19.9], [-7.629, -0.549, 19.921], [-8.96, -2.967, 20.452], [-4.962, -0.53, 20.468], [-4.945, -10.196, 20.464], [-8.975, -7.785, 20.426], [-4.951, -5.362, 20.424], [-2.293, -0.553, 20.985], [-10.318, -10.187, 20.985], [-6.305, -7.779, 20.915], [-2.293, -5.368, 20.923], [-6.312, -2.958, 20.94]]}, "structure_relaxed_in_r2scan": {"lattice_angstrom": [[-8.027, 0.0, 0.0], [-4.013, -12.04, 0.0], [0.834, -3.913, 38.278]], "species": ["Cu", "Cu", "Cu", "Cu", "Cu", "Cu", "Cu", "Cu", "Cu", "Cu", "Cu", "Cu", "Cu", "Cu", "Cu", "Mg", "Mg", "Mg", "Mg", "Mg", "Cu", "Cu", "Cu", "Cu", "Cu", "Mg", "Mg", "Mg", "Mg", "Mg", "Ge", "Ge", "Ge", "Ge", "Ge", "Ge", "Mg", "Mg", "Ge", "Ge", "Ge", "Ge", "Ge", "Ge", "Ge", "Ge", "Ge", "Ge", "Ge", "Ge", "Ge", "Ge", "Ge", "Ge", "Ge", "Ge", "Ge", "Ge", "Ge", "Ge", "Ge", "Ge", "Ge", "Ge", "Ge", "Ge", "Ge", "Ge", "Ge", "Ge", "Ge", "Ge", "Ge", "Ge", "Ge", "Ge", "Ge", "Ge", "Ge", "Ge", "Ge", "Ge", "Ge", "Ge", "Ge", "Ge", "Ge", "Ge", "Ge", "Ge", "Ge", "Ge", "Ge", "Ge", "Ge", "Ge", "Ge", "Ge", "Ge", "Ge", "Ge", "Ge", "Ge", "Ge", "Ge", "Ge", "Ge", "Ge", "Ge", "Ge", "Ge", "Ge", "Ge", "Ge", "Ge", "Ge", "Ge", "Ge", "Ge", "Ge", "Ge", "Ge", "Mg", "Mg", "Ge", "Ge", "Ge", "Ge", "Ge", "Ge", "Mg", "Mg", "Mg", "Mg", "Mg", "Cu", "Cu", "Cu", "Cu", "Cu", "Mg", "Mg", "Mg", "Mg", "Mg", "Cu", "Cu", "Cu", "Cu", "Cu", "Cu", "Cu", "Cu", "Cu", "Cu", "Cu", "Cu", "Cu", "Cu", "Cu", "Mg", "Mg", "Mg", "Mg", "Mg", "Cu", "Cu", "Cu", "Cu", "Cu", "Mg", "Mg", "Mg", "Mg", "Mg", "Cu", "Cu", "Cu", "Cu", "Cu", "Cu", "Cu", "Cu", "Cu", "Cu", "Cu", "Cu", "Cu", "Cu", "Cu", "Mg", "Mg", "Mg", "Mg", "Mg", "Cu", "Cu", "Cu", "Cu", "Cu", "Mg", "Mg", "Mg", "Mg", "Mg"], "cartesian_positions_angstrom": [[-1.105, -2.654, -15.765], [-7.124, -11.082, -15.742], [-7.122, -1.448, -15.762], [-9.136, -9.884, -15.723], [-7.12, -6.267, -15.756], [-3.12, -3.86, -15.738], [-5.119, -2.658, -15.757], [-9.131, -5.068, -15.723], [-5.12, -0.247, -15.706], [-3.118, -8.682, -15.692], [-5.113, -5.053, -15.72], [-5.127, -9.874, -15.692], [-1.105, -0.258, -15.676], [-9.123, -7.466, -15.649], [-5.105, -7.472, -15.643], [-7.101, -3.837, -14.325], [-11.161, -11.09, -14.278], [-3.147, -1.47, -14.295], [-3.097, -6.272, -14.201], [-7.092, -8.689, -14.203], [-8.459, -11.115, -13.661], [-8.446, -1.512, -13.648], [-4.478, -3.797, -13.599], [-8.425, -6.235, -13.598], [-4.439, -8.666, -13.504], [-1.792, -3.828, -13.323], [-9.804, -8.701, -13.24], [-5.8, -6.239, -13.23], [-5.839, -11.23, -13.175], [-5.835, -1.359, -13.134], [-3.884, -10.26, -11.607], [-8.047, -10.252, -11.531], [-7.94, -4.948, -11.569], [-3.902, -4.975, -11.537], [-3.937, -2.426, -11.434], [-8.031, -2.342, -11.444], [-7.789, -7.615, -11.244], [-3.984, -7.632, -11.09], [-5.954, -10.061, -10.088], [-1.894, -5.842, -10.087], [-5.957, -5.809, -10.06], [-9.998, -10.101, -9.995], [-5.99, -2.039, -9.98], [-1.969, -2.028, -9.942], [-10.014, -8.001, -8.609], [-5.995, -7.993, -8.61], [-2.0, 0.022, -8.558], [-6.027, -0.033, -8.527], [-1.988, -3.989, -8.457], [-6.004, -3.958, -8.446], [-3.992, -8.012, -7.128], [-8.012, -8.011, -7.137], [-4.005, -0.002, -7.123], [-0.007, -0.012, -7.11], [-3.993, -4.002, -7.061], [-8.017, -4.005, -7.055], [-8.023, -6.026, -5.676], [-8.028, -1.994, -5.663], [-4.013, -6.021, -5.677], [-4.008, -1.988, -5.671], [-8.024, -10.033, -5.7], [-4.011, -10.035, -5.696], [-6.02, -10.033, -4.257], [-6.02, -6.02, -4.257], [-10.033, -10.033, -4.257], [-2.007, -6.02, -4.257], [-2.007, -2.007, -4.257], [-6.02, -2.007, -4.257], [-6.02, -8.027, -2.838], [-6.02, -4.013, -2.838], [-10.033, -8.027, -2.838], [-2.007, -4.013, -2.838], [-2.007, 0.0, -2.838], [-6.02, 0.0, -2.838], [-4.013, -12.04, -1.419], [-4.013, -8.027, -1.419], [-8.027, -12.04, -1.419], [-8.027, -8.027, -1.419], [-8.027, -4.013, -1.419], [-4.013, -4.013, -1.419], [-4.013, -10.033, 0.0], [-4.013, -6.02, 0.0], [-8.027, -10.033, 0.0], [-8.027, -6.02, 0.0], [-8.027, -2.007, 0.0], [-4.013, -2.007, 0.0], [-6.02, -2.007, 1.419], [-10.033, -10.033, 1.419], [-2.007, -2.007, 1.419], [-6.02, -10.033, 1.419], [-6.02, -6.02, 1.419], [-2.007, -6.02, 1.419], [-6.02, 0.0, 2.838], [-10.033, -8.027, 2.838], [-2.007, 0.0, 2.838], [-6.02, -8.027, 2.838], [-6.02, -4.013, 2.838], [-2.007, -4.013, 2.838], [-4.013, -4.013, 4.257], [-8.027, -12.04, 4.257], [-8.027, -4.013, 4.257], [-4.013, -12.04, 4.257], [-4.013, -8.027, 4.257], [-8.027, -8.027, 4.257], [-4.018, -2.005, 5.685], [-8.045, -10.035, 5.646], [-8.018, -1.999, 5.678], [-4.022, -10.035, 5.643], [-4.024, -6.032, 5.703], [-8.043, -6.031, 5.696], [-10.05, -10.055, 7.037], [-6.035, -10.087, 7.028], [-1.999, -1.979, 7.091], [-6.023, -2.032, 7.121], [-6.041, -6.052, 7.174], [-2.022, -6.045, 7.172], [-10.069, -12.024, 8.507], [-6.05, -12.015, 8.547], [-2.039, -3.948, 8.558], [-6.081, -8.233, 8.631], [-10.144, -8.199, 8.658], [-6.084, -3.986, 8.65], [-8.052, -6.414, 9.646], [-4.242, -6.436, 9.8], [-4.007, -11.708, 10.004], [-8.103, -11.624, 9.999], [-8.139, -9.073, 10.1], [-4.099, -9.105, 10.134], [-3.993, -3.8, 10.09], [-8.153, -3.787, 10.167], [-2.186, -0.651, 11.69], [-6.196, -2.818, 11.73], [-6.235, -7.807, 11.781], [-2.231, -5.346, 11.795], [-10.243, -10.221, 11.878], [-7.597, -5.382, 12.057], [-3.611, -7.812, 12.153], [-7.557, -10.252, 12.154], [-7.603, -0.498, 12.203], [-3.576, -2.932, 12.214], [-4.943, -5.359, 12.751], [-8.938, -7.776, 12.752], [-4.875, -0.539, 12.846], [-4.935, -10.212, 12.876], [-8.901, -2.958, 12.83], [-6.932, -6.577, 14.19], [-2.914, -6.583, 14.197], [-6.918, -1.75, 14.225], [-6.91, -4.174, 14.239], [-6.924, -8.995, 14.268], [-10.933, -8.98, 14.272], [-8.918, -5.366, 14.242], [-2.904, -1.762, 14.255], [-6.918, -11.391, 14.305], [-8.916, -10.188, 14.289], [-4.917, -7.782, 14.306], [-2.901, -4.165, 14.271], [-10.932, -11.395, 14.313], [-0.901, -0.561, 14.313], [-4.912, -2.966, 14.292], [-8.939, -7.781, 15.779], [-4.918, -5.372, 15.778], [-8.924, -2.975, 15.813], [-4.917, -0.557, 15.836], [-4.911, -10.189, 15.846], [-2.26, -0.587, 16.355], [-10.274, -10.186, 16.351], [-6.285, -7.761, 16.323], [-2.252, -5.405, 16.301], [-6.274, -2.94, 16.325], [-7.616, -10.181, 16.88], [-3.598, -7.773, 16.868], [-7.612, -5.373, 16.847], [-3.598, -2.971, 16.869], [-7.61, -0.56, 16.888], [-3.6, -0.552, 18.433], [-3.598, -10.186, 18.417], [-7.617, -7.777, 18.398], [-3.602, -5.371, 18.382], [-7.614, -2.962, 18.407], [-1.589, -1.758, 18.443], [-9.619, -11.389, 18.419], [-5.607, -8.981, 18.407], [-9.622, -6.574, 18.397], [-5.612, -4.165, 18.373], [-5.607, -11.391, 18.41], [-9.62, -8.981, 18.408], [-5.607, -6.571, 18.406], [-1.595, -4.169, 18.374], [-5.606, -1.754, 18.442], [-7.614, -10.189, 19.946], [-3.596, -7.781, 19.935], [-7.616, -5.362, 19.926], [-3.602, -2.952, 19.946], [-7.614, -0.55, 19.968], [-8.951, -2.983, 20.494], [-4.946, -0.519, 20.519], [-4.927, -10.201, 20.496], [-8.964, -7.777, 20.47], [-4.939, -5.335, 20.465], [-2.279, -0.551, 21.04], [-10.298, -10.181, 21.04], [-6.299, -7.773, 20.974], [-2.28, -5.366, 20.984], [-6.3, -2.948, 21.007]]}}], "notes_on_the_results": {"notes": ["in 1 of its 2 cells the two crystals have mixed, so the interface isn't abrupt: the barrier there is that of the mixed layer found, and not of the contact's own crystal and face, and the interface energy includes the heat of that reaction, as far as this thin cell and short search let it go", "the search could add or remove atoms at the chemical potentials given, as if from a reservoir, and the interface energy includes what that gained; had the two crystals been their only source, with pure elements left over, the same cells would give 0.69 J/m², or less if those elements reacted in turn"]}, "run_times": ["structure search with the learned potential PET-MAD, 2 runs (205 to 209 atoms): 1,047 to 1,250 s each on 16 vCPUs (AMD EPYC).", "r²SCAN relaxation in our DFT code (209 atoms): 220 s on 60 vCPUs (Intel Xeon).", "r²SCAN single point in our DFT code (209 atoms): 1,027 s on 60 vCPUs (Intel Xeon).", "r²SCAN relaxation in our DFT code (205 atoms): 434 s on 16 vCPUs (Intel Xeon).", "r²SCAN single point in our DFT code (205 atoms): 172 s on 60 vCPUs (AMD EPYC)."]}